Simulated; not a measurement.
{"formula": "InRhO3", "space_group": "Pnma", "property": "large polarons", "method": {"name": "r²SCAN, by Fröhlich's model and Feynman's solution of it, from the band masses, the Born charges and the vibrations at Γ", "program": "dft", "known_error": "In our tests on six simple semiconductors and halides, the electrons' coupling lay within 20% of the value that follows from measurements in five (listed by Devreese, arXiv:cond-mat/0004497) and was half of it in CuCl (whose measured phonon we took from memory), and holes, edges of d or f bands and compounds of Pb, Bi or Po weren't tested."}, "notes": ["Spin–orbit coupling is left out. Where an edge is made of the levels of In, other than s levels, it can change that carrier's mass severalfold, and the other values change with the mass.", "Masses are in electron masses, at the polar phonons' energy from each band edge, and α is the Fröhlich coupling. The model leaves out short-range forces, which can trap a carrier whatever its α.", "Here k is in the reciprocal vectors of the cell that is given.", "The remaining notes are on the crystal's structure and ground state.", "A real form can lie above another if it is made at high pressure or temperature. DFT can also misrank two forms, as r²SCAN puts rutile above anatase, and hcp Co above bcc.", "The gap of an oxide of Zn, Cd, In or tetravalent Sn in r²SCAN is often half the real one."], "caution": "Some of these results are doubtful; see the notes after them.", "values": {"electron_frohlich_coupling": 0.892, "electron_polaron_binding_meV": 30, "electron_polaron_mass_m_e": 0.47, "hole_frohlich_coupling": 2.03, "hole_polaron_binding_meV": 69, "hole_polaron_mass_m_e": 2.9, "mean_longitudinal_polar_phonon_meV": 34}, "structure": {"cell": {"a": 5.435, "b": 7.729, "c": 5.255}, "sites": [["In", "4c", 0.0646, 0.25, 0.4744], ["Rh", "4a", 0, 0, 0], ["O", "4c", 0.431, 0.25, 0.6374], ["O", "8d", 0.1983, 0.5775, 0.695]], "relaxed_in": "r²SCAN", "starting_structure": "a calculated one from the Materials Project"}, "ground_state": {"method": "r²SCAN", "program": "dft", "energy_above_hull_meV_per_atom": 47, "magnetic_order": "none"}, "notes_on_the_results": {"notes": ["ε∞ is 8.55 and ε₀ is 21.0, and 1/ε∞ − 1/ε₀, as a mean over directions, is 0.0658. The longitudinal polar modes that screen most lie between 12 and 83 meV. One mean stands for them only roughly.", "Electrons, at Γ: the conductivity mass is 0.40, and α uses ⟨√m⟩² = 0.40. Summed over the polar modes, α is 0.89, and with a mean phonon of 34 meV the length √(ħ/2mω) is 16.8 Å. The polaron is bound by 30.3 meV, and its mass is 0.47. Another valley at a point near k = (0.31, 0, 0.44), 0.11 eV further from the gap, is left out.", "Holes, at Γ: the conductivity mass is 1.9, and α uses ⟨√m⟩² = 2.0. Summed over the polar modes, α is 2.03, and with a mean phonon of 33 meV the length √(ħ/2mω) is 7.6 Å. The polaron is bound by 69.2 meV, and its mass is 2.9. Another valley at the zone-boundary point k = (0.5, 0, 0.5), 0.10 eV further from the gap, is left out.", "The lowest vibration at Γ, at 22 cm⁻¹, is too near zero to tell whether the crystal would distort.", "With so narrow a calculated gap, ε∞ and a light band's mass can be far off, and the polarons' values with them.", "The remaining notes are on the crystal's structure and ground state.", "Another structure of this formula, one from the Materials Project in space group P2_1/c, lies 30 meV per atom below the crystal."]}, "run_times": {"this_property": ["r²SCAN DFPT Γ-point phonons, permittivity and Born charges with their ground state (20 atoms, 96 k-points, further k-points of its own for the field's response): 3.1 min on 16 vCPUs (AMD EPYC).", "r²SCAN DFPT Γ-point phonons with their ground state (20 atoms, 392 k-points): 4.5 min on 16 vCPUs (AMD EPYC).", "r²SCAN single point with band energies (20 atoms, 96 k-points, bands at 56 k-points): 10 s on 16 vCPUs (AMD EPYC).", "r²SCAN single point with band energies, 6 runs (20 atoms, 96 k-points): from 17 s (bands at 4 k-points) to 23 s (bands at 14 k-points) on 4 vCPUs (AMD EPYC), summing to 1.9 min.", "Together these used 2.2 vCPU-hours."]}}